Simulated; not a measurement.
{"formula": "Nb4Zn5", "space_group": "I4/mmm", "property": "plasma frequency and Fermi velocity", "method": {"name": "r²SCAN", "program": "The DFT code and BoltzTraP2 26.3.1", "known_error": "In our tests on 28 metals, its plasma frequencies missed the measured ones by 13% in the median and were mostly too high, most of all in the magnets Fe and FeSn, at 1.7 and 2.6 times the measured."}, "notes": ["BoltzTraP2 interpolated the bands from 357 irreducible k-points. The sums over the Fermi surface are at 300 K, without spin–orbit coupling. The plasma frequency is Drude's, unscreened. All electrons are taken to have one mean free path λ, which isn't calculated. Correlations that make electrons heavier are left out."], "values": {"plasma_frequency_eV": 3.8, "rms_fermi_velocity_1e5_m_per_s": 3.27, "resistivity_times_mean_free_path_1e-16_ohm_m2": 13.3, "lowest_plasma_frequency_eV": 2.63, "highest_plasma_frequency_eV": 5.43, "resistivity_times_mean_free_path_along_best_axis_1e-16_ohm_m2": 7.26, "resistivity_times_mean_free_path_along_worst_axis_1e-16_ohm_m2": 23.0}, "structure": {"cell": {"a": 9, "c": 3.564}, "sites": [["Nb", "8i", 0.3279, 0, 0], ["Zn", "2a", 0, 0, 0], ["Zn", "8h", 0.331, 0.331, 0]], "relaxed_in": "r²SCAN", "starting_structure": "a calculated one from the Open Quantum Materials Database"}, "ground_state": {"method": "r²SCAN", "program": "dft", "energy_above_hull_meV_per_atom": 112, "magnetic_order": "none"}, "notes_on_the_results": {"notes": ["The plasma frequency is 2.63 eV in the ab plane and 5.43 along c, with a root mean square of 3.80. On their own k-mesh, these sums have 0.83 states per eV and atom at the Fermi level.", "The resistivity times λ is 23.0 × 10⁻¹⁶ Ω m² in the ab plane and 7.26 along c, with a harmonic mean of 13.3."]}, "run_times": {"this_property": ["r²SCAN single point with band energies (9 atoms, 375 k-points, bands at 78 k-points): 15 s on 4 vCPUs (AMD EPYC).", "r²SCAN single point with band energies, 4 runs (9 atoms, 375 k-points): from 7 s (bands at 150 k-points) to 13 s (bands at 320 k-points) on 16 vCPUs (AMD EPYC), summing to 39 s.", "BoltzTraP2, band interpolation and Boltzmann transport, 3 runs (9 atoms, 6 bands): from 5 s (150 irreducible k-points) to 7 s (78 irreducible k-points) on 4 vCPUs (Intel Xeon), summing to 17 s.", "Together these used 13 vCPU-minutes."]}}